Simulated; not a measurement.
{"formula": "Tl4Y3NpS8", "space_group": "R-3m", "property": "band gap", "method": {"name": "HSE06, without phonons or spin–orbit coupling", "program": "dft", "known_error": "We have no test on such magnets, and in our tests on four magnetic dioxides of actinides HSE06 missed the measured gap by 0.3 eV on average."}, "notes": ["Spin–orbit coupling, which is left out, splits a partly filled f shell, and may change this gap markedly.", "The remaining notes are on the crystal's structure and ground state.", "A partly filled 5f shell has several states in r²SCAN, and a calculation can end in one that is up to 0.1 eV per atom above the lowest, with another gap and another ranking of the magnetic orders.", "The ground state's moments on neptunium are the spins alone, without the orbital moments that spin–orbit coupling brings. The real moments on neptunium, and their order, may be quite different, or they may vanish.", "r²SCAN puts the filled 5f levels of neptunium too high and the empty ones too low, so the real gap may be much wider than r²SCAN's.", "r²SCAN+rVV10 can choose the wrong magnetic order, or give one to a crystal that really has none."], "caution": "The crystal's structure or ground state is in some doubt; see the notes after the results.", "values": {"band_gap_eV": 2.07, "gap_type": null, "least_direct_gap_eV": null, "band_gap_with_spin_orbit_eV": null}, "structure": {"cell": {"a": 8.053, "c": 22.311}, "sites": [["Tl", "3a", 0, 0, 0], ["Tl", "9e", 0.5, 0, 0], ["Y", "9d", 0.5, 0, 0.5], ["Np", "3b", 0, 0, 0.5], ["S", "6c", 0, 0, 0.2332], ["S", "18h", 0.164, 0.836, 0.0996]], "relaxed_in": "r²SCAN+rVV10", "starting_structure": "a calculated one from the Alexandria database"}, "ground_state": {"method": "r²SCAN+rVV10", "program": "dft", "energy_above_hull_meV_per_atom": 4, "band_gap_eV": 1.23, "band_gap_with_spin_orbit_eV": 0.95, "magnetic_order": "antiferromagnetic"}, "notes_on_the_results": {"notes": ["Whether the gap is direct is left open, since the calculated cell, of 32 atoms, is nearly 8 copies of a smaller one, whose bands it folds together.", "HSE06 with spin–orbit coupling isn't set up here for magnets. The change that the coupling makes in r²SCAN+rVV10 would leave a gap of 1.79 eV, but what it does to this partly filled shell there needn't hold in HSE06.", "The remaining notes are on the crystal's structure and ground state.", "The ground state's band edges weren't searched for again with spin–orbit coupling, so its gap with that may be too wide."]}, "run_times": {"this_property": ["HSE06 single point with band energies, 2 runs (32 atoms, 15 k-points, bands at 5 k-points, spin-polarised): 11 to 24 min each on 32 vCPUs.", "PBEsol+U single point, 2 runs (32 atoms, 4 k-points, spin-polarised): 32 to 59 s each on 4 vCPUs (Intel Xeon).", "PBEsol+U search for the lowest filling of the orbitals (32 atoms, 4 k-points, spin-polarised, light settings): 98 s on 4 vCPUs (Intel Xeon).", "Together these used 19 vCPU-hours."]}}